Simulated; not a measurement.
{"formula": "Y2TaNi9", "space_group": "P4/mmm", "property": "relaxed structure and formation energy", "method": {"name": "r²SCAN", "program": "dft", "known_error": "On alloys and other crystals with few anions or none in our tests, it missed measured formation enthalpies by 0.05 eV per atom and volumes by 1.5% on average. Its competing phases and elements may have used any of our builds. Put on one zero, their energies agreed within 0.13 meV per atom in nine of ten, but about one magnetic run in fifty ended in another state."}, "notes": ["A learned potential took the relaxation's first steps, and DFT finished it. No distortion of lower symmetry was looked for, except any that an order of spins or orbitals brings, so the crystal may be unstable against one.", "The values with spin–orbit coupling rest on a further run, with no atom moved. All the others leave it out.", "The hull is built from a list of measured and predicted phases of these elements, in the same method. Most of those were relaxed by a learned potential and then loosely by DFT, which in a few left the potential's cell as it was.", "In our tests the cohesive energies of 22 transition metals missed by 0.4 eV per atom on average, and a compound carries its elements' errors in proportion.", "The states at the Fermi level are averaged over about 0.1 eV.", "A label such as Ni1 counts that element's sites, in the structure's order.", "Our list of phases has no other structure of this formula, so none was compared."], "values": {"formation_energy_eV_per_atom": -0.23, "energy_above_hull_meV_per_atom": 116, "cohesive_energy_eV_per_atom": 5.07, "band_gap_eV": 0.0, "states_at_fermi_level_per_eV_per_atom": 0.23, "unenhanced_sommerfeld_coefficient_mJ_per_K2_per_mol_of_atoms": 0.54, "density_g_per_cm3": 9.26, "volume_Å3_per_atom": 13.26, "magnetic_order": "none", "formation_energy_with_spin_orbit_eV_per_atom": -0.232, "band_gap_with_spin_orbit_eV": 0.0, "states_at_fermi_level_with_spin_orbit_per_eV_per_atom": 0.23, "dimensions_of_bonding": 3, "is_polar": false, "nearest_neighbours_Å": {"Ni–Ni": 2.53, "Ta–Ni": 2.53, "Y–Ni": 2.65}, "neighbours": {"Y": "12 Ni (4 at 2.65, 4 at 2.69 and 4 at 2.77 Å) [cuboctahedron]", "Ta": "12 Ni (8 at 2.53 and 4 at 2.65 Å) [cuboctahedron]", "Ni1": "8 Ni at 2.53 Å and 4 Ta at 2.65 Å [cuboctahedron]", "Ni2": "8 Ni (4 at 2.65 and 4 at 2.75 Å) and 4 Y at 2.69 Å [cuboctahedron]", "Ni3": "4 Y at 2.65 Å and 8 Ni (4 at 2.70 and 4 at 2.75 Å) [cuboctahedron]", "Ni4": "2 Ta at 2.53 Å, 8 Ni (2 at 2.53, 4 at 2.65 and 2 at 2.70 Å) and 2 Y at 2.77 Å [cuboctahedron]"}, "shortest_distances_of_other_pairs_Å": {"Y–Ta": 3.74, "Y–Y": 3.75, "Ta–Ta": 3.75}, "lowest_mixture_of_other_formulas": [{"formula": "YNi3", "space_group": "R-3m", "share_of_atoms": 0.667, "formation_energy_eV_per_atom": -0.349, "structure_is_from": "the Materials Project"}, {"formula": "TaNi3", "space_group": "I4/mmm", "share_of_atoms": 0.333, "formation_energy_eV_per_atom": -0.341, "structure_is_from": "the Materials Project"}], "energy_above_that_mixture_meV_per_atom": 116}, "structure": {"cell": {"a": 3.748, "c": 11.328}, "sites": [["Y", "2g", 0, 0, 0.3302], ["Ta", "1a", 0, 0, 0], ["Ni", "1c", 0.5, 0.5, 0], ["Ni", "2e", 0, 0.5, 0.5], ["Ni", "2h", 0.5, 0.5, 0.3222], ["Ni", "4i", 0, 0.5, 0.1503]], "relaxed_in": "r²SCAN", "before_relaxation": {"source": "a guess, made by putting other elements into a known structure and scaling its cell", "space_group": "P4/mmm", "cell": {"a": 3.769, "c": 11.325}, "sites": [["Y", "2g", 0, 0, 0.3356], ["Ta", "1a", 0, 0, 0], ["Ni", "1c", 0.5, 0.5, 0], ["Ni", "2e", 0, 0.5, 0.5], ["Ni", "2h", 0.5, 0.5, 0.3295], ["Ni", "4i", 0, 0.5, 0.1605]]}}, "notes_on_the_results": {"notes": ["The formation energy is relative to hcp Y (ferromagnetic in r²SCAN, unlike the real metal; the moments lower that metal by about 40 meV per Y atom), bcc Ta and ferromagnetic fcc Ni.", "No lower state came from starting with parallel spins. The first, coarse run had moments, which died in the relaxation."]}, "run_times": {"relaxation_and_ground_state": ["The learned potential PET-OMat, first guess at the structure, which DFT may not use (12 atoms): 9 s on 4 vCPUs (AMD EPYC).", "r²SCAN single point, 5 runs (12 atoms): from 10 s (64 k-points, spin-polarised) to 22 s (588 k-points) on 4 vCPUs (AMD EPYC), summing to 74 s.", "r²SCAN relaxation, 2 runs (12 atoms, 256 k-points, spin-polarised): 21 s (7 steps) and 28 s (6 steps) on 16 vCPUs (AMD EPYC).", "r²SCAN single point with band energies (12 atoms, 288 k-points, bands at 149 k-points): 13 s on 16 vCPUs (AMD EPYC).", "r²SCAN single point with density of states (12 atoms, 128 k-points, 1,024-point k-mesh for the density of states): 18 s on 4 vCPUs (AMD EPYC).", "r²SCAN+SOC single point with density of states (12 atoms, 128 k-points, 1,024-point k-mesh for the density of states): 23 s on 16 vCPUs (AMD EPYC).", "Together these used 29 vCPU-minutes."]}}